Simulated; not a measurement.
{"property": "core-level binding energies and their shifts (XPS)", "surface": "amorphous InGaZnO₄ with 6.9 OH per nm²", "species": "What this step leaves on the surface.", "step": "Co-reactant's ligand exchange, on amorphous InGaZnO₄ with 6.9 OH per nm²: first SnBr₄ binds at O–H and loses Br as HBr; and in this step H₂O replaces the grafted group's Br with OH, releasing HBr", "equation": "O–SnBr₃* + H₂O → O–SnBr₂(OH)* + HBr", "notation": "A star marks what is bound to the surface. The atoms before a grafted atom count the surface's hydrogens that its ligands have taken, and it may be bonded to more.", "molecules": ["SnBr₄, tin tetrabromide", "H₂O, water", "HBr, hydrogen bromide"], "structure_from": "r²SCAN+rVV10 in our DFT code relaxed it, after a search with a learned potential. In that functional the step's energy is +0.32 eV, where a negative one is downhill. That doesn't show that the step occurs, and the product may have lower forms.", "series": ["Core levels after a step on several surfaces: first SnBr₄ binds at X–H and loses Br as HBr; and in this step H₂O replaces the grafted group's Br with OH, releasing HBr, changing the surface", "Core levels after a step on amorphous InGaZnO₄ with 6.9 OH per nm²: first SnL₄ binds at O–H and loses L as HL; and in this step H₂O replaces the grafted group's L with OH, releasing HL, changing the ligand L"], "slab": "The slab was cut from a glass that the learned potential PET-MAD-S 1.6 quenched from the melt, and that r²SCAN+rVV10 relaxed to zero stress. Its lower part is held, and carries three split water molecules. That potential placed the water, and annealed the slab, and r²SCAN+rVV10 then chose among several forms. Here its cell has 56 O, 12 Zn, 12 In, 12 Ga, 14 H, Sn and 2 Br in all, on 1.16 nm², which makes 0.86 of the added species per nm². This is one patch of 1.2 nm² of one glass, whose sites differ from each other and from other patches'. The clean face is metastable, as a rearranged form of a slab of 105 atoms lies about 0.4 eV lower in r²SCAN+rVV10.", "definition": "A binding energy is the energy that takes one electron out of that atom's core shell, with the other electrons relaxed and the nuclei held, as in the main line of an X-ray photoelectron spectrum (XPS). It counts from the clean face's vacuum level, with the substrate's own lines held where they are on the clean face, as spectra are aligned in practice. A measured spectrum counts from the sample's Fermi level, and so lies several eV lower, so it's the distances between the lines here, the substrate's included, that compare with one. A shift is this line less the other, so that a positive one is a higher binding energy. Its initial-state part is the change in the depth of the shell's Kohn–Sham level without a hole, and its final-state part is the rest, which is negative where the hole is better screened. Satellites, multiplets and vibrations are left out.", "method": "Plane-wave PAW DFT in VASP 6.6.1, in r²SCAN, HSE06 and PBEsol, all on that one structure, with a cutoff of 450 eV, real-space projectors, Gaussian smearing of 0.05 eV, the Γ point, and the Coulomb kernel cut off across the vacuum. The PAW files are O, Zn, In_d, Ga_d, H, Sn_d and Br_GW. Each energy is the difference of two self-consistent total energies, with and without the hole (ΔSCF). The hole is spherical and has no spin, and the rest of the core is frozen. The runs have no spin. The electron leaves the slab. Our own classical correction turns the thin slab, with a hole in every cell, into a thick solid with one hole. It treats the hole as a charge in a layered dielectric (after Komsa and Pasquarello, Phys. Rev. Lett. 110, 095505, 2013), whose permittivity is the slab's own answer to a field in r²SCAN. With a hole the bands' fillings are held, with few or no empty bands, so VASP's warnings of too few bands and of their order are expected. The energy is minimised until a step gains under 3 meV, or for at most 16 steps (twice, if those still gain over 30), in PBEsol from the ground state's orbitals, and then in each other functional from the last one's. That aims at the state which grows out of the ground state, though where the hole pulls an empty level down, electrons can drift into it. Charges are Bader's, from critic2, and count the hole's own. They're only a rough guide to a shift, since a hole makes its atom's basin swell, and the border between two atoms of one element moves easily. So a species' gain of Bader electrons overstates what the hole draws from the slab, most of all where its atom is bonded to the surface. A bond here is a distance within about 0.4 Å of the sum of two covalent radii.", "scale": "The calculation gives only differences, so each functional is made to match one measured line of each element, which no shift depends on: Sn 3d5/2 at 484.9 eV from the Fermi level in white tin (as given by the X-Ray Data Booklet), with HSE06 made to match r²SCAN on SnMe4 gas instead; O 1s at 539.9 eV in H2O gas (as given by Ozaki et al., 2016); Br 3d5/2 at 77.36 eV in HBr gas (as given by Beach, 1985); Ga 2p3/2 at 1116.4 eV from the Fermi level in gallium (as given by the X-Ray Data Booklet), with HSE06 made to match r²SCAN on GaMe3 gas instead; In 3d5/2 at 443.9 eV from the Fermi level in indium (as given by the X-Ray Data Booklet), with HSE06 made to match r²SCAN on InMe3 gas instead; Zn 2p3/2 at 1021.8 eV from the Fermi level in zinc (as given by the X-Ray Data Booklet), with HSE06 made to match r²SCAN on ZnMe2 gas instead. ", "known_errors": "Our lab check was on OH, water and small molecules on oxides, half of them on TiO₂. r²SCAN missed 14 measured shifts between two lines of one element in one sample by 0.30 eV on average, or 11% of their mean size (HSE06 by 0.31 eV and PBEsol by 0.29 eV), and by 1.1 at most, and had the right sign in 14 of the 14 of 0.2 eV or more. It missed 4 distances between lines of unlike elements by 0.34 eV on average, or 0.16% (HSE06 by 0.26 eV and PBEsol by 0.53 eV), and by 0.5 at most. That met our own marks. It had no case like this one, with such a species on this sort of substrate, so these values' errors may be larger. The scale of Sn, Ga, In and Zn is set in a metallic crystal, and carries over to other materials less well. On such scales r²SCAN's binding energies of gases were off from measurements by -0.1 to +0.1 eV for Sn, -1.2 to -0.3 eV for Ti, -1.1 to -0.3 eV for Cr, +0.3 to +0.4 eV for Fe and +0.2 to +0.9 eV for Co (at most 0.3%), and no other element was tested. A distance between such a line and another element's has that error too, and shifts between like compounds should be surer. On the molecules by which we chose the PAW files, r²SCAN's shifts differed on average from those of all-electron PySCF, whose whole core relaxes, by 0.03 eV for Sn (1%; 5 molecules; 0.17 eV in the final-state part alone), 0.03 eV for O (2%; 8 molecules; 0.05 eV in the final-state part alone), 0.08 eV for Br (3%; 4 molecules; 0.01 eV in the final-state part alone), 0.04 eV for Ga (2%; 4 molecules; 0.29 eV in the final-state part alone), 0.04 eV for In (2%; 3 molecules; 0.08 eV in the final-state part alone) and 0.14 eV for Zn (6%; 3 molecules; 0.29 eV in the final-state part alone). In tests on a few insulators and semiconductors, a line moved by 0.03 eV on average and 0.16 at most with the holes twice as far apart, at the same coverage (21 holes, in PBEsol); by 0.03 eV on average and 0.10 at most with a thicker slab (9 holes, in PBEsol); by 0.01 eV on average and 0.08 at most with a finer k-mesh (15 holes, in PBEsol); by 0.03 eV on average and 0.13 at most with a cutoff of 600 eV and exact projectors (9 holes, in r²SCAN). Between our thin slabs of one compound, the distance of the substrate's own lines from each other varies by up to about 0.4 eV (0.7 in SrTiO₃). No shift of a surface species from a free molecule was checked against measurements, and such a one also has the error of the face's vacuum level. The lines are for this coverage, and include the field of the species in the other cells. In three PBEsol tests outside metals, a quarter of the coverage moved a line by 0.14 to 0.37 eV, or 14 to 27% of the species' change to the vacuum level. A line also depends on its structure: bonds 0.02 Å shorter moved one molecule's Hf 4f by 0.22 eV.", "doubts_on_the_structure": ["Each line's atom is described by its bonds in the structure that was used."], "not_calculated": "The lines of 1 further sort of atom in or beside the species.", "substrate": {"about": "Its own lines are of a hole on one atom near the clean slab's middle, which is only 5 Å under its outermost atoms, moved by their initial-state shifts to the mean of that element's atoms there.", "binding_energy_eV": {"In 3d5/2": {"r²SCAN": 448.97, "HSE06": 449.05, "PBEsol": 448.82}, "Ga 2p3/2": {"r²SCAN": 1121.72, "HSE06": 1121.84, "PBEsol": 1121.49}, "Zn 2p3/2": {"r²SCAN": 1025.85, "HSE06": 1025.97, "PBEsol": 1025.75}, "O 1s": {"r²SCAN": 534.55, "HSE06": 534.54, "PBEsol": 534.64}}, "standard_deviation_of_those_atoms'_levels_in_r²SCAN_eV": {"In": 0.35, "Ga": 0.36, "Zn": 0.21, "O": 0.43}, "electronic_permittivity_in_the_slab's_middle_in_r²SCAN": 4.0, "change_of_the_vacuum_level_from_the_clean_face's_in_r²SCAN_eV": 0.7}, "lines": [{"line": "Sn 3d5/2", "atom": "Sn1", "which_is": "Sn in Br2HOSn, bonded to O and 2 Br, and to 3 O of the surface", "atoms_like_it_with_itself": 1, "bond_lengths_ang": {"O": [2.14], "Br": [2.5, 2.54], "surface O": [2.1, 2.1, 2.13]}, "height_over_the_clean_face's_outermost_heavy_atom_ang": 0.3, "binding_energy_eV": {"r²SCAN": 491.84, "HSE06": 491.97, "PBEsol": 491.54}, "shifts": [{"from": "free SnBr4's Sn bonded to 4 Br", "eV": {"r²SCAN": -2.69, "HSE06": -2.6, "PBEsol": -2.71}, "initial-state_part_in_r²SCAN_eV": -1.87, "final-state_part_in_r²SCAN_eV": -0.82}], "in_r²SCAN": {"bader_charge_without_and_with_the_hole_e": [2.26, 2.45], "species'_gain_of_bader_electrons_with_the_hole": 0.36, "correction_for_the_hole's_images_already_included_eV": 2.95}}, {"line": "O 1s", "atom": "O2", "which_is": "O in Br2HOSn, bonded to H and Sn, and to Ga of the surface", "atoms_like_it_with_itself": 1, "bond_lengths_ang": {"H": [0.96], "Sn": [2.14], "surface Ga": [1.91]}, "height_over_the_clean_face's_outermost_heavy_atom_ang": 0.3, "binding_energy_eV": {"r²SCAN": 537.0, "HSE06": 536.99, "PBEsol": 536.92}, "shifts": [{"from": "the substrate's own line", "eV": {"r²SCAN": 2.45, "HSE06": 2.46, "PBEsol": 2.28}, "initial-state_part_in_r²SCAN_eV": 1.11, "final-state_part_in_r²SCAN_eV": 1.34}, {"from": "free H2O's O bonded to 2 H", "eV": {"r²SCAN": -2.9, "HSE06": -2.91, "PBEsol": -2.98}, "initial-state_part_in_r²SCAN_eV": 0.27, "final-state_part_in_r²SCAN_eV": -3.17}], "in_r²SCAN": {"bader_charge_without_and_with_the_hole_e": [-1.27, -0.83], "species'_gain_of_bader_electrons_with_the_hole": 0.24, "correction_for_the_hole's_images_already_included_eV": 2.93}}, {"line": "Br 3d5/2", "atom": "Br3", "which_is": "Br in Br2HOSn, bonded to Sn", "atoms_like_it_with_itself": 2, "bond_lengths_ang": {"Sn": [2.5]}, "height_over_the_clean_face's_outermost_heavy_atom_ang": 2.5, "binding_energy_eV": {"r²SCAN": 73.78, "HSE06": 73.84, "PBEsol": 73.76}, "shifts": [{"from": "free SnBr4's Br bonded to Sn", "eV": {"r²SCAN": -2.47, "HSE06": -2.42, "PBEsol": -2.47}, "initial-state_part_in_r²SCAN_eV": -1.63, "final-state_part_in_r²SCAN_eV": -0.84}], "in_r²SCAN": {"bader_charge_without_and_with_the_hole_e": [-0.53, 0.15], "species'_gain_of_bader_electrons_with_the_hole": 0.22, "range_of_the_like_atoms'_initial-state_shifts_from_this_one_eV": [0.0, 0.07], "correction_for_the_hole's_images_already_included_eV": 3.17}}, {"line": "O 1s", "atom": "O4", "which_is": "surface O bonded to Ga and Zn, and to Sn of the species", "atoms_like_it_with_itself": 1, "bond_lengths_ang": {"Ga": [1.83], "Zn": [1.87], "species Sn": [2.1]}, "height_over_the_clean_face's_outermost_heavy_atom_ang": -0.8, "binding_energy_eV": {"r²SCAN": 535.33, "HSE06": 535.33, "PBEsol": 535.42}, "shifts": [{"from": "the substrate's own line", "eV": {"r²SCAN": 0.78, "HSE06": 0.79, "PBEsol": 0.77}, "initial-state_part_in_r²SCAN_eV": 0.35, "final-state_part_in_r²SCAN_eV": 0.43}], "in_r²SCAN": {"bader_charge_without_and_with_the_hole_e": [-1.25, -0.77], "correction_for_the_hole's_images_already_included_eV": 2.8}}, {"line": "Ga 2p3/2", "atom": "Ga5", "which_is": "surface Ga bonded to 3 O, and to O of the species", "atoms_like_it_with_itself": 1, "bond_lengths_ang": {"O": [1.8, 1.86, 1.87], "species O": [1.91]}, "height_over_the_clean_face's_outermost_heavy_atom_ang": -1.5, "binding_energy_eV": {"r²SCAN": 1122.52, "HSE06": 1122.66, "PBEsol": 1122.25}, "shifts": [{"from": "the substrate's own line", "eV": {"r²SCAN": 0.8, "HSE06": 0.82, "PBEsol": 0.76}, "initial-state_part_in_r²SCAN_eV": 0.42, "final-state_part_in_r²SCAN_eV": 0.38}], "in_r²SCAN": {"bader_charge_without_and_with_the_hole_e": [1.91, 2.3], "correction_for_the_hole's_images_already_included_eV": 2.74}}, {"line": "O 1s", "atom": "O6", "which_is": "surface O bonded to 2 Ga, and to Sn of the species", "atoms_like_it_with_itself": 1, "bond_lengths_ang": {"Ga": [1.81, 1.87], "species Sn": [2.13]}, "height_over_the_clean_face's_outermost_heavy_atom_ang": -1.6, "binding_energy_eV": {"r²SCAN": 535.62, "HSE06": 535.63, "PBEsol": 535.65}, "shifts": [{"from": "the substrate's own line", "eV": {"r²SCAN": 1.07, "HSE06": 1.09, "PBEsol": 1.01}, "initial-state_part_in_r²SCAN_eV": 0.58, "final-state_part_in_r²SCAN_eV": 0.49}], "in_r²SCAN": {"bader_charge_without_and_with_the_hole_e": [-1.29, -0.79], "correction_for_the_hole's_images_already_included_eV": 2.75}}, {"line": "O 1s", "atom": "O7", "which_is": "surface O bonded to Ga and In, and to Sn of the species", "atoms_like_it_with_itself": 1, "bond_lengths_ang": {"Ga": [1.89], "In": [2.06], "species Sn": [2.1]}, "height_over_the_clean_face's_outermost_heavy_atom_ang": -0.3, "binding_energy_eV": {"r²SCAN": 535.26, "HSE06": 535.28, "PBEsol": 535.33}, "shifts": [{"from": "the substrate's own line", "eV": {"r²SCAN": 0.71, "HSE06": 0.74, "PBEsol": 0.69}, "initial-state_part_in_r²SCAN_eV": 0.49, "final-state_part_in_r²SCAN_eV": 0.22}], "in_r²SCAN": {"bader_charge_without_and_with_the_hole_e": [-1.25, -0.78], "correction_for_the_hole's_images_already_included_eV": 2.82}}], "agreement_of_the_functionals": {"shifts_whose_sign_they_agree_on": 8, "shifts_whose_sign_they_disagree_on": 0, "their_mean_span": "0.08 eV, or 5% of the shifts' mean size"}, "clean_face's_top_atoms'_binding_energies_in_r²SCAN_eV": ["O bonded to H, Ga and In, 2.7 Å deep: 535.99", "O bonded to H, Ga and In, 0.3 Å deep: 537.20", "Ga bonded to 4 O, 2.0 Å deep: 1121.90", "Ga bonded to 4 O, 2.5 Å deep: 1122.23", "O bonded to H and Ga, 0.0 Å deep: 536.09", "O bonded to H and Ga, 0.4 Å deep: 536.46", "O bonded to H and 2 Zn, 1.8 Å deep: 536.45", "O bonded to H, In and Zn, 0.5 Å deep: 535.83", "Ga bonded to 5 O, 1.8 Å deep: 1122.26"], "structure": {"about": "In Å, with z along the outward normal. The atoms with lines are numbered, and the rest of the species and the slab's nearest atoms follow.", "cell_ang": [[10.829, 0.0, 0.0], [0.318, 10.751, 0.0], [0.0, 0.0, 25.0]], "atoms": ["Sn1 0.00 0.00 0.00", "O2 -1.81 1.14 0.04", "Br3 0.73 0.98 2.19", "O4 0.91 1.50 -1.14", "Ga5 -2.33 1.06 -1.80", "O6 -1.00 -0.26 -1.86", "O7 1.81 -0.87 -0.62", "Br -1.00 -2.21 0.76", "H -1.92 1.89 0.63", "O -4.03 0.47 -1.90", "Ga -1.30 -1.82 -2.73", "Ga 2.08 0.40 -2.00", "O -1.64 2.63 -2.51", "Zn 0.19 3.11 -1.77", "In 2.47 -2.53 -1.64", "H -4.49 0.78 -2.69", "O -2.45 0.72 -4.57", "O 2.20 -0.80 -3.41", "O 0.11 -3.01 -2.40", "H 4.79 -1.08 -0.99", "O -0.73 -1.67 -4.52", "O -3.09 -2.26 -2.80", "O 3.62 1.23 -2.48", "H 3.78 2.17 -2.22", "O 4.65 -1.84 -1.57", "Ga -2.71 4.20 -2.30", "Ga -2.53 2.56 -4.73", "O -0.46 4.60 -0.63", "O -3.85 4.19 -0.90", "H -0.09 4.70 0.24", "H -3.56 4.78 -0.20", "O 1.08 4.41 -2.97", "O -3.71 3.58 -3.75"]}, "run_times": ["the ground state of a slab in VASP, in PBEsol and then r²SCAN and then HSE06, with its answer to a field (109 atoms): 1,697 s on 16 vCPUs (Intel Xeon).", "a core hole of a slab in VASP, in PBEsol and then r²SCAN and then HSE06, 7 runs (109 atoms): 998 to 1,511 s each on 16 vCPUs (AMD EPYC, Intel Xeon)."]}